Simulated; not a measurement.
{"formula": "NiPNO5", "space_group": "Pmn2_1", "property": "lattice thermal conductivity", "of": {"temperature_K": 600}, "method": {"name": "the phonons' Boltzmann equation by relaxation times, with three-phonon and isotope scattering but none by spins, and wave-like tunnelling between branches, on forces from r²SCAN+U+rVV10", "program": "The DFT code and phono3py 4.13, with our own scripts for the force constants", "known_error": "In our tests near 300 K, some in PBEsol, crystals that were too anharmonic for this method or had imaginary modes came out at 0.3 to 4 times the measured value."}, "notes": ["The crystal is taken as perfectly ordered, and any mixing of its elements on one kind of site, as in a solid solution, would usually lower the conductivity, and greatly if their masses differ widely.", "An element's sites are numbered in the order in which the structure lists them.", "Wavevectors q are in the reciprocal axes of the conventional cell.", "The remaining notes are on the crystal's structure and ground state.", "In our tests on oxides of divalent Mn or Ni, the gap in r²SCAN with a U was mostly too narrow, by up to 1.8 eV.", "r²SCAN+U+rVV10 can choose the wrong magnetic order, or give one to a crystal that really has none."], "caution": "Some of these results are doubtful; see the notes after them.", "values": {"conductivity_W_per_m_K": null}, "structure": {"cell": {"a": 6.095, "b": 6.977, "c": 5.201}, "sites": [["Ni", "2a", 0, 0.1544, 0], ["P", "2a", 0, 0.88, 0.4922], ["N", "2a", 0, 0.6972, 0.9879], ["O", "2a", 0, 0.0742, 0.3617], ["O", "2a", 0, 0.5656, 0.8687], ["O", "2a", 0, 0.9197, 0.794], ["O", "4b", 0.2042, 0.758, 0.4404]], "relaxed_in": "r²SCAN+U+rVV10 (U = 2.4 eV on Ni)", "starting_structure": "a calculated one from the Alexandria database"}, "ground_state": {"method": "r²SCAN+U+rVV10", "program": "dft", "energy_above_hull_meV_per_atom": 230, "magnetic_order": "antiferromagnetic"}, "notes_on_the_results": {"notes": ["The conductivity isn't settled, since the fitted force constants give imaginary phonons, among them one of 22i cm⁻¹ at q = (0, 1/3, 0) (in the Brillouin zone of Pmn2_1), moving the atoms mostly along a, with 44% of its kinetic energy on O (18% on O4 and 11% on O1), 33% on Ni and 18% on P, so the crystal may be unstable at 0 K in this method, though the error from the fit or the k-points can be as large in a soft mode.", "With the imaginary modes simply left out, phono3py gives 0.95 W/(m K) at 600 K, as a mean over directions, with principal values from 0.75 to 1.1. That is by relaxation times and tunnelling, and without four-phonon scattering. It may be far off, and counts as no value. In our test in DFT, five real crystals with modes of up to 110i cm⁻¹ came out at 0.3 to 1.9 times their measured conductivities.", "The forces are those of the antiferromagnetic state that was calculated, at 0 K. Its spins or orbitals then have less symmetry than the crystal, so the fit averages the force constants over their domains, and misses the harmonic forces by 2.0%. Heat that the spins carry is left out, and so is their scattering of phonons. That scattering would lower the lattice's part, above all where the spins are disordered. In our test at 300 K, MnF₂, MnO and MnTe, and NiO and Fe₂O₃ with a U, came out at 0.7 to 1.4 times their measured conductivities, but Cr₂O₃ at 3.4 times.", "Its harmonic spectrum, by frozen waves, leaves it unsettled whether any mode is imaginary. The lowest came out at 9i cm⁻¹ at q = (0, 1/2, 0)."]}, "run_times": {"this_property": ["Drawing of randomly displaced supercells: 2 s on 4 vCPUs (AMD EPYC).", "r²SCAN+U+rVV10 single point, 50 runs (spin-polarised): from 46 s (128 atoms, 4 k-points) to 8.3 min (160 atoms, 4 k-points) on 16 vCPUs (AMD EPYC), summing to 82 min.", "PBEsol+U single point, 2 runs (32 atoms, 24 k-points, spin-polarised): 25 to 47 s each on 4 vCPUs (Intel Xeon).", "PBEsol+U search for the lowest filling of the orbitals (32 atoms, 8 k-points, spin-polarised, light settings): 72 s on 4 vCPUs (Intel Xeon).", "PBEsol+U relaxation, 3 runs (32 atoms, spin-polarised): from 14 s (24 k-points, 2 steps) to 49 s (24 k-points, 15 steps) on 16 vCPUs (AMD EPYC), summing to 90 s.", "PBEsol+U single point with band energies, 3 runs (32 atoms, 80 k-points, spin-polarised): from 27 s (bands at 15 k-points) to 59 s (bands at 77 k-points) on 16 vCPUs (AMD EPYC), summing to 1.9 min.", "PBEsol+U DFPT permittivity and Born charges with their ground state (32 atoms, 36 k-points, further k-points of its own for the field's response, spin-polarised): 80 s on 16 vCPUs (AMD EPYC).", "phono3py, harmonic phonons, after a fit of force constants to given forces (16 atoms, 441 q-points): 2.3 min on 16 vCPUs (AMD EPYC).", "phono3py, phonon Boltzmann transport by relaxation times with three-phonon scattering, after a fit of force constants to given forces (16 atoms, 441 q-points): 3.6 min on 16 vCPUs (AMD EPYC).", "Together these used 25 vCPU-hours."]}}